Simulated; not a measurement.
{"formula": "Cr3B4", "space_group": "Immm", "property": "dilute substitutional solute", "of": {"solute": "Si"}, "method": {"name": "r²SCAN supercell, relaxed in a fixed cell and corrected for its strain", "program": "dft", "known_error": "In pure non-magnetic metals, plain r²SCAN missed 22 measured heats of solution by 0.13 eV on average and up to 0.5, 32 changes of volume by 0.6 Å³ and up to 3.8, with transition metals' the worst, and 18 bindings with a vacancy by 0.07 eV and up to 0.2, and all three heats at saturation were 0.3 to 0.7 eV too high; no compound was checked; no magnet was checked in this functional."}, "notes": ["One atom of Si took the place of one of Cr or B in an antiferromagnetic supercell of 84 atoms that repeats every 9.1 Å, and the atoms were relaxed in the fixed cell. Each of four unlike sites was calculated.", "An element's sites are numbered in the order in which the structure lists them.", "The remaining notes are on the crystal's structure and ground state.", "r²SCAN puts the magnetic metals Cr, Fe and Co too low in energy beside many of their compounds, so one that has been made can seem unstable, most of all where that element is among its competing phases.", "r²SCAN can give a metal moments that are too large, or that the real one lacks, and can choose the wrong order."], "caution": "The crystal's structure or ground state is in some doubt; see the notes after the results.", "values": {"heat_of_solution_from_its_element_eV": null, "heat_of_solution_at_saturation_eV": null, "change_of_volume_Å3_per_solute_atom": null}, "structure": {"cell": {"a": 2.913, "b": 3.066, "c": 12.849}, "sites": [["Cr", "2a", 0, 0, 0], ["Cr", "4j", 0.5, 0, 0.1853], ["B", "4i", 0, 0, 0.4337], ["B", "4j", 0.5, 0, 0.3592]], "relaxed_in": "r²SCAN", "starting_structure": "a measured one from the Crystallography Open Database"}, "ground_state": {"method": "r²SCAN", "program": "dft", "energy_above_hull_meV_per_atom": 11, "magnetic_order": "antiferromagnetic"}, "notes_on_the_results": {"notes": ["With the Si on Cr2, a check fails. It changes the moments of atoms over 5.1 Å away by up to 0.5 μB, so the supercell has left the crystal's magnetic state. So the numbers below are only as calculated, and none counts as a value.", "Its heat of solution on Cr2 is 1.43 eV, counted from Si (space group Fd-3m). That is for the growth of the host that favours the solute most, with a chemical potential, counted from the element at 0 K, of −0.64 eV for Cr, in equilibrium with solid CrB from the Materials Project and solid CrB₂ from the Materials Project. The heat would be 1.86 eV on B2, 2.82 eV on B1 and 3.30 eV on Cr1, in the growth that favours each. At saturation the heat on Cr2 is 1.50 eV, with chemical potentials, counted from the elements at 0 K, of −0.08 eV for Si and −0.64 eV for Cr, in equilibrium with solid CrB from the Materials Project, solid CrB₂ from the Materials Project and solid CrSi₂ from the Materials Project. The higher the heat at saturation, the less dissolves.", "With the Si on Cr2, relaxing moves the nearest atoms: 7 B by 0.01 Å outwards on average. The Si ends 0.15 Å off the site, and as nearest neighbours has 7 B at 2.16 to 2.27 Å and 4 Cr at 2.56 Å. By the cell's stress and the host's bulk modulus, each atom of Si would shrink the crystal by 3.7 Å³, or 46% of a mean atom's volume. The Si itself has next to no moment. The cell has a net moment of 0.65 μB.", "On B2 the Si would change the volume by +9.0 Å³, and has 2 B at 1.93 Å and 5 Cr at 2.22 to 2.30 Å. On B1 it would change the volume by +10.4 Å³, and has 3 B at 1.89 to 1.93 Å and 2 Cr at 2.26 Å. On Cr1 it would change the volume by +1.5 Å³, and has 12 B at 2.29 to 2.40 Å and 2 Cr at 2.74 Å.", "No site between the atoms was calculated. Each cell was relaxed again after the Si had been pushed 0.3 Å off its place, so that no symmetry could hold it. That gained no more than 0.02 eV. A lower form may still have been missed. Zero-point motion and the entropy of vibrations are left out.", "The remaining notes are on the crystal's structure and ground state.", "In its magnetic order, a distortion strains the crystal by up to 0.5%, which is averaged out in the structure that is given."]}, "run_times": {"this_property": ["Choice of a supercell: 2 s on 16 vCPUs (AMD EPYC).", "r²SCAN single point (14 atoms, 1,296 k-points, spin-polarised): 1.8 min on 16 vCPUs (AMD EPYC).", "r²SCAN single point, 6 runs (spin-polarised): from 93 s (14 atoms, 1,296 k-points) to 6.6 min (84 atoms, 216 k-points) on 16 vCPUs (AMD EPYC), summing to 24 min.", "r²SCAN relaxation in a fixed cell, 12 runs (84 atoms, 24 k-points, spin-polarised): from 46 s (4 steps) to 3.9 min (8 steps) on 16 vCPUs (AMD EPYC), summing to 25 min.", "Together these used 14 vCPU-hours.", "Its runs, timed or not, include those on the perfect crystal, but not any shared ones behind its elements' energies and its competing phases."]}}